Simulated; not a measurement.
{"formula": "Sr2Cu3Ge5", "space_group": "Ibam", "property": "relaxed structure and formation energy", "method": {"name": "r²SCAN", "program": "dft", "known_error": "On alloys and other crystals with few anions or none in our tests, it missed measured formation enthalpies by 0.05 eV per atom and volumes by 1.5% on average. Its competing phases and elements may have used any of our builds. Put on one zero, their energies agreed within 0.13 meV per atom in nine of ten, but about one magnetic run in fifty ended in another state."}, "notes": ["A learned potential took the relaxation's first steps, and DFT finished it. No distortion of lower symmetry was looked for, except any that an order of spins or orbitals brings, so the crystal may be unstable against one.", "The hull is built from a list of measured and predicted phases of these elements, in the same method. Most of those were relaxed by a learned potential and then loosely by DFT, which in a few left the potential's cell as it was.", "In our tests the cohesive energies of 22 transition metals missed by 0.4 eV per atom on average, and a compound carries its elements' errors in proportion.", "The states at the Fermi level are averaged over about 0.1 eV.", "A label such as Cu1 counts that element's sites, in the structure's order.", "The formation energy is relative to fcc Sr (ferromagnetic in r²SCAN, unlike the real metal; the moments lower that metal by about 8 meV per Sr atom), fcc Cu and diamond Ge.", "Our list of phases has no other structure of this formula, so none was compared."], "structure": {"cell": {"a": 10.349, "b": 12.145, "c": 6.049}, "sites": [["Sr", "8j", 0.2434, 0.3738, 0], ["Cu", "4a", 0, 0, 0.25], ["Cu", "8j", 0.1221, 0.6311, 0], ["Ge", "4b", 0.5, 0, 0.25], ["Ge", "8g", 0, 0.2419, 0.25], ["Ge", "8j", 0.1411, 0.1145, 0]], "relaxed_in": "r²SCAN", "before_relaxation": {"source": "a calculated one from the Alexandria database", "space_group": "Ibam", "cell": {"a": 10.418, "b": 12.25, "c": 6.152}, "sites": [["Sr", "8j", 0.2447, 0.3736, 0], ["Cu", "4a", 0, 0, 0.25], ["Cu", "8j", 0.1229, 0.6298, 0], ["Ge", "4b", 0.5, 0, 0.25], ["Ge", "8g", 0, 0.2437, 0.25], ["Ge", "8j", 0.1405, 0.1137, 0]]}}, "values": {"formation_energy_eV_per_atom": -0.357, "energy_above_hull_meV_per_atom": 35, "cohesive_energy_eV_per_atom": 3.82, "band_gap_eV": 0.0, "states_at_fermi_level_per_eV_per_atom": 0.27, "unenhanced_sommerfeld_coefficient_mJ_per_K2_per_mol_of_atoms": 0.64, "density_g_per_cm3": 6.37, "volume_Å3_per_atom": 19.01, "magnetic_order": "none", "dimensions_of_bonding": 3, "is_polar": false, "nearest_neighbours_Å": {"Cu–Ge": 2.46, "Sr–Ge": 3.16}, "neighbours": {"Sr": "10 Ge at 3.16 to 3.36 Å and 6 Cu at 3.26 to 3.42 Å", "Cu1": "6 Ge (4 at 2.52 and 2 at 2.94 Å), 2 Cu at 3.02 Å and 4 Sr at 3.42 Å", "Cu2": "5 Ge (1 at 2.46, 2 at 2.50 and 2 at 2.53 Å) and 4 Sr (1 at 3.26, 2 at 3.28 and 1 at 3.37 Å)", "Ge1": "4 Cu at 2.53 Å, 4 Ge (2 at 3.02 and 2 at 3.13 Å) and 4 Sr at 3.31 Å", "Ge2": "3 Cu (2 at 2.50 and 1 at 2.94 Å), 2 Ge at 2.61 Å and 4 Sr (2 at 3.35 and 2 at 3.36 Å) [3 more Ge at 3.02 to 3.13 Å]", "Ge3": "3 Cu (1 at 2.46 and 2 at 2.52 Å), 2 Ge at 2.61 Å and 4 Sr (1 at 3.16, 2 at 3.25 and 1 at 3.32 Å)"}, "lowest_mixture_of_other_formulas": [{"formula": "SrCu2Ge2", "space_group": "I4/mmm", "share_of_atoms": 0.667, "formation_energy_eV_per_atom": -0.403, "structure_is_from": "the Materials Project"}, {"formula": "Sr2CuGe3", "space_group": "Fmmm", "share_of_atoms": 0.2, "formation_energy_eV_per_atom": -0.617, "structure_is_from": "Alexandria"}, {"formula": "Ge", "share_of_atoms": 0.133}], "energy_above_that_mixture_meV_per_atom": 35}, "notes_on_the_results": {"notes": ["The relaxed crystal is itself among the listed phases, one from Alexandria.", "No lower state came from starting with parallel spins.", "Its electrons could fill whole bands, but these overlap the next by at least 1.00 eV."]}, "run_times": {"relaxation_and_ground_state": ["The learned potential PET-MAD, first guess at the structure, which DFT may not use (20 atoms): 16 s on 4 vCPUs (AMD EPYC).", "r²SCAN single point, 5 runs (20 atoms): from 24 s (96 k-points, light settings) to 62 s (256 k-points) on 4 vCPUs (Intel Xeon), summing to 3.5 min.", "r²SCAN relaxation, 2 runs (20 atoms): 38 s (96 k-points, 5 steps) and 2.1 min (256 k-points, 4 steps) on 4 vCPUs.", "r²SCAN single point with band energies (20 atoms, 144 k-points, bands at 122 k-points): 25 s on 16 vCPUs (AMD EPYC).", "Together these used 33 vCPU-minutes."]}}